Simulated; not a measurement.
{"property": "core-level binding energies and their shifts (XPS)", "molecule": "CH3I", "molecule_name": "iodomethane", "structure_from": "One conformer of a single free molecule, which r²SCAN+rVV10 in our DFT code relaxed from the learned potential OrbMol's. Some such vapours are largely dimers, and some of these compounds may never have been made.", "series": ["Core levels of compounds of C, as free molecules, changing the ligands"], "definition": "A binding energy is the energy that takes one electron out of that atom's core shell, with the other electrons relaxed and the nuclei held, as in the main line of an X-ray photoelectron spectrum (XPS). It counts from the vacuum level. A shift is this line less the other, so that a positive one is a higher binding energy. Its initial-state part is the change in the depth of the shell's Kohn–Sham level without a hole, and its final-state part is the rest, which is negative where the hole is better screened. Satellites, multiplets and vibrations are left out.", "method": "Plane-wave PAW DFT in VASP 6.6.1, in r²SCAN, HSE06, RPBE and PBEsol, all on that one structure, with a cutoff of 450 eV, real-space projectors, Gaussian smearing of 0.05 eV and a cube 13 Å wide, with the Coulomb kernel cut off. The PAW files are C, H and I. Each energy is the difference of two self-consistent total energies, with and without the hole (ΔSCF). The hole is spherical and has no spin, and the rest of the core is frozen. The runs have no spin. The electron leaves the molecule. With a hole the bands' fillings are held, with few or no empty bands, so VASP's warnings of too few bands and of their order are expected. The energy is minimised until a step gains under 3 meV, or for at most 40 steps (twice, if those still gain over 30), in PBEsol from the ground state's orbitals, and then in each other functional from the last one's. That aims at the state which grows out of the ground state, though where the hole pulls an empty level down, electrons can drift into it. Charges are Bader's, from critic2, and count the hole's own. They're only a rough guide to a shift, since a hole makes its atom's basin swell, and the border between two atoms of one element moves easily.", "scale": "The calculation gives only differences, so each functional is made to match one measured line of each element, which no shift depends on: C 1s at 290.84 eV in CH4 gas (as given by Wang and Chong, 2025); I 3d5/2 at 627.56 eV in HI gas (as given by Beach, 1985).", "known_errors": "Our lab check was on free molecules. r²SCAN missed 90 measured shifts between two gases or two atoms of one by 0.14 eV on average, or 7% of their mean size (HSE06 by 0.16 eV, RPBE by 0.21 eV and PBEsol by 0.17 eV), and by 0.8 at most, and had the right sign in 86 of the 86 of 0.2 eV or more. That met our own marks. On the molecules by which we chose the PAW files, r²SCAN's shifts differed on average from those of all-electron PySCF, whose whole core relaxes, by 0.05 eV for C (1%; 10 molecules; 0.03 eV in the final-state part alone) and 0.05 eV for I (1%; 3 molecules; 0.32 eV in the final-state part alone). A line also depends on its structure: bonds 0.02 Å shorter moved one molecule's Hf 4f by 0.22 eV.", "second_code": "PySCF repeated the shifts on the same structures, also with a spherical hole that has no spin, but always in the line's own shell, and with the whole core relaxed. Its r²SCAN has all electrons, scalar relativity (X2C), and Dyall's triple-zeta basis, with its core functions on the hole's atom. That missed 84 of our check's measured shifts by 0.14 eV on average, or 7%, where VASP's r²SCAN missed them by 0.13.", "lines": [{"line": "C 1s", "atom": "C1", "which_is": "C bonded to 3 H and I", "atoms_like_it_with_itself": 1, "bond_lengths_ang": {"H": [1.08, 1.08, 1.08], "I": [2.14]}, "binding_energy_eV": {"r²SCAN": 291.66, "HSE06": 291.65, "RPBE": 291.54, "PBEsol": 291.65}, "shifts": [{"from": "free CH4's C bonded to 4 H", "eV": {"r²SCAN": 0.82, "HSE06": 0.81, "RPBE": 0.7, "PBEsol": 0.81}, "initial-state_part_in_r²SCAN_eV": 1.86, "final-state_part_in_r²SCAN_eV": -1.04}], "that_shift_in_PySCF": {"eV": {"r²SCAN": 0.82}}, "in_r²SCAN": {"bader_charge_without_and_with_the_hole_e": [-0.22, -1.13]}}, {"line": "I 3d5/2", "atom": "I2", "which_is": "I bonded to C", "atoms_like_it_with_itself": 1, "bond_lengths_ang": {"C": [2.14]}, "binding_energy_eV": {"r²SCAN": 626.69, "HSE06": 626.71, "RPBE": 626.71, "PBEsol": 626.76}, "shifts": [{"from": "free HI's I bonded to H", "eV": {"r²SCAN": -0.87, "HSE06": -0.85, "RPBE": -0.85, "PBEsol": -0.8}, "initial-state_part_in_r²SCAN_eV": -0.47, "final-state_part_in_r²SCAN_eV": -0.4}], "that_shift_in_PySCF": {"eV": {"r²SCAN": -0.85}}, "in_r²SCAN": {"bader_charge_without_and_with_the_hole_e": [-0.01, 0.57]}}], "agreement_of_the_functionals": {"shifts_whose_sign_they_agree_on": 2, "shifts_whose_sign_they_disagree_on": 0, "their_mean_span": "0.09 eV, or 11% of the shifts' mean size"}, "structure": {"about": "In Å. The atoms with lines are numbered.", "atoms": ["C1 0.00 0.00 0.00", "I2 -1.79 -0.17 -1.16", "H 0.76 -0.59 -0.49", "H 0.27 1.05 0.03", "H -0.22 -0.38 0.99"]}, "run_times": ["a molecule's ground state and core hole in PySCF, in r²SCAN, 2 runs (5 atoms): 38 to 42 s each on 16 vCPUs (Intel Xeon)."]}